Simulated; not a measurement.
{"formula": "SmMn2Si2", "space_group": "I4/mmm", "property": "surface energy and work function", "of": {"face": "(1 0 1)", "terminations": ["Sm, with Mn at 0.95 Å beneath it as cut", "Mn, with Si at 0.51 Å beneath it as cut"]}, "method": {"name": "r²SCAN on a slab", "program": "our DFT code", "known_error": "In our r²SCAN tests on four faces of Fe and Ni, work functions were 0.25 to 1.0 eV too low, and Fe's mean surface energy matched measurement; other magnets' are untested."}, "notes": ["The slab was started in the crystal's magnetic order, and no other was tried at the face.", "The surface stress is rough: in our test on one face of a metal, it went from 0.8 to 1.9 N/m with the mesh and the thickness.", "The moments are sizes, for each element's outermost atoms, however deep those lie. Each is within a sphere whose radius is about 0.4 of its atom's shortest bond, so a change in that bond at the face changes the value by that alone.", "The cut breaks 17.5 Sm–Mn (3.31 Å), 17.5 Sm–Si (3.13 Å), 8.8 Mn–Mn (2.88 Å) and 8.8 Mn–Si (2.47 Å) bonds per nm², for the two new faces together.", "The slab's two sides differ, so its energy and stress are their means, and any pair of numbers is in the order of the terminations.", "The slab is bare and stoichiometric. A learned potential (PET-OMat) chose its cut and starting positions, from which r²SCAN relaxed it, with its middle held. A reconstruction may have been missed, and no other thickness was tried.", "The remaining notes are on the crystal's structure and ground state.", "Sm is calculated as trivalent, with its 4f electrons held in the core, so their moment and levels are left out. Its PAW file is pslibrary's, regenerated with an added f projector that was set by agreement with VASP.", "r²SCAN can give a metal moments that are too large, or that the real one lacks, and can choose the wrong order.", "r²SCAN's large moments on Mn made several metals' volumes over 5% too large in our tests."], "values": {"mean_surface_energy_J_per_m2": 1.71, "work_function_eV": [2.83, 4.08], "mean_tensile_surface_stress_averaged_over_directions_N_per_m": 0.3, "outer_atoms_move_out_from_slab_middle_A": [{"Sm": -0.21}, {"Mn": -0.12}], "moment_within_spheres_of_topmost_atoms_μB": [{"Mn": 3.52}, {"Mn": 3.81}], "their_moment_within_spheres_in_the_crystal_μB": [{"Mn": 3.35}, {"Mn": 3.35}]}, "structure": {"cell": {"a": 4.08, "c": 10.419}, "sites": [["Sm", "2a", 0, 0, 0], ["Mn", "4d", 0, 0.5, 0.25], ["Si", "4e", 0, 0, 0.3836]], "relaxed_in": "r²SCAN", "starting_structure": "a calculated one from the Materials Project", "slab": {"atoms": 15, "thickness_A": 11.4, "surface_cell": {"a": 4.08, "b": 5.95, "gamma": 110.0}}}, "ground_state": {"method": "r²SCAN", "program": "our DFT code", "energy_above_hull_meV_per_atom": 0, "magnetic_order_without_4f_moments": "antiferromagnetic"}, "repeats": [{"of": "a slab", "report": ["VASP repeated this slab, with its atoms where our DFT code left them. Its figures, with our DFT code's in brackets, are: surface energy 1.7 J/m² (1.71 J/m²); surface stress 0.3 N/m (0.3 N/m); work function 2.83 and 4.08 eV (2.83 and 4.08 eV).", "Its runs were for 2 slabs together.", "The f projector that our DFT code uses for Sm was set by agreement with VASP, so the two codes aren't wholly independent here."]}], "notes_on_the_results": {"notes": ["Another cut of this face gives 1.7 J/m²."]}, "run_times": {"this_property": ["The learned potential PET-OMat, first guess at the structure, which DFT may not use (5 atoms): 10 s on 4 vCPUs (AMD EPYC).", "The learned potential PET-OMat, screening and relaxations of candidate slabs, 3 runs (at most 96 atoms): from 24 s (1 face) to 1.9 min (12 faces) on 16 vCPUs, summing to 3.0 min.", "Our DFT code, r²SCAN relaxation in a fixed cell, 5 runs (spin-polarised, cell with vacuum): from 24 s (10 atoms, 81 k-points, 4 steps) to 2.1 min (30 atoms, 36 k-points, 5 steps) on 16 vCPUs (AMD EPYC), summing to 5.1 min.", "Our DFT code, r²SCAN single point, 10 runs (spin-polarised): from 31 s (20 atoms, 100 k-points, cell with vacuum) to 4.8 min (30 atoms, 70 k-points, cell with vacuum) on 16 vCPUs (AMD EPYC), summing to 13 min.", "Together these used 5.7 vCPU-hours.", "These runs were for 5 cuts of its faces together."]}}